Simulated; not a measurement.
{"formula": "Ba2InNbO6", "space_group": "Fm-3m", "property": "point defect", "of": {"defect": "N on O's site"}, "method": {"name": "HSE06 supercell at one k-point, with the atoms held where r²SCAN left them after a search in PBEsol, and corrected for its size", "program": "VASP 6.6.1, with our DFT code for the band gap and the permittivities, and pydefect 0.10.1 for the correction", "known_error": "Only two deep acceptors' levels were checked, which were 0.06 and 0.13 eV deeper than measured."}, "notes": ["Each charge's spin was chosen at a k-point that splits degenerate levels, and in PBEsol unless another came close there, so a higher one may be the true one. Only the nearest neighbours are listed, so longer bonds may be left out.", "In such a compound of Nb, HSE06's gap may be too wide as well as too narrow, and the levels' depths err with it.", "The remaining notes are on the crystal's structure and ground state.", "In a wide-gap oxide of Ti, V, Nb, Ta, Mo or W, the gap in r²SCAN is typically 0 to 15% below the measured edge of absorption, by our tests."], "caution": "Some of these results are doubtful; see the notes after them.", "values": {"host_band_gap_eV": 5.12, "stable_charges": [3, 2, 0, -1], "transition_levels": [{"charges": "+3/+2", "above_valence_band_eV": 0.7, "below_conduction_band_eV": 4.42}, {"charges": "+2/0", "above_valence_band_eV": 1.65, "below_conduction_band_eV": 3.47}, {"charges": "0/-1", "above_valence_band_eV": 1.72, "below_conduction_band_eV": 3.4}]}, "structure": {"cell": {"a": 8.307}, "sites": [["Ba", "8c", 0.25, 0.25, 0.25], ["In", "4a", 0, 0, 0], ["Nb", "4b", 0.5, 0.5, 0.5], ["O", "24e", 0.2603, 0, 0]], "relaxed_in": "r²SCAN", "starting_structure": "a calculated one from the Materials Project"}, "ground_state": {"method": "r²SCAN", "program": "our DFT code", "energy_above_hull_meV_per_atom": 0, "magnetic_order": "none"}, "notes_on_the_results": {"notes": ["Charges from +3 to −1 were calculated, in a supercell of 60 atoms whose images lie 10.2 Å apart. There, at one mean-value k-point, away from Γ, VASP relaxed 19 defect structures with PBEsol, and then, with r²SCAN, the best at each charge that the defect held. A relaxation stops, often at its first step in the second functional, once it is predicted to gain under 4 meV more in the first or 8 meV in the second, and that gain is counted. One that runs out of steps may have up to 50 meV left. The size correction (after Kumagai and Oba) uses a static permittivity of 29.", "VASP then ran HSE06 on five of the defect's structures and on the perfect cell, with the atoms held. Those are the states that were stable in r²SCAN or might become so, and the hybrid hasn't tested any other charge. The valence-band top is the perfect cell's highest level, moved by r²SCAN's step from its k-point to the true top, and the gap of 5.1 eV is HSE06's by our DFT code.", "As the Fermi level rises through the gap, the defect's charge goes from +3 to +2, then 0, then −1. (+3/+2) lies 0.70 eV above the valence-band top and 4.42 eV below the conduction-band bottom. (+2/0) lies 1.65 eV above the valence-band top and 3.47 eV below the conduction-band bottom. It takes more than one electron at once (negative U), and there the charge +1 lies 0.21 eV higher. (0/−1) lies 1.72 eV above the valence-band top and 3.40 eV below the conduction-band bottom.", "Counting from the valence-band top, the study from r²SCAN's energies, in the same gap, has (+3/+2) at 0.85 eV; (+2/0) at 1.50 eV; (0/−1) at 1.81 eV.", "At a charge of −1, it has 1 Nb at 1.87 Å and 1 In at 2.14 Å, where O had 1 Nb at 1.99 Å and 1 In at 2.16 Å. At a charge of 0, with one unpaired electron and 70% of the atoms' spin on one N, it has 1 Nb at 2.07 Å, 1 In at 2.15 Å and 4 Ba at 2.90 to 3.02 Å, where O had 1 Nb at 1.99 Å, 1 In at 2.16 Å and 4 Ba at 2.94 Å. At a charge of +2, with one unpaired electron and 87% of the atoms' spin on one N and one O, it has 1 O at 1.37 Å, 1 Nb at 2.19 Å and 1 In at 2.22 Å, where O had 1 Nb at 1.99 Å and 1 In at 2.16 Å, and one O atom has moved 1.6 Å towards the defect's site. At a charge of +3, with two unpaired electrons and 81% of the atoms' spin on one N and one O, it has 1 O at 1.29 Å and 1 In at 2.26 Å, where O had 1 Nb at 1.99 Å and 1 In at 2.16 Å (of which 1 Nb is now 2.31 Å away), and one O atom has moved 1.7 Å towards the defect's site.", "At a charge of +3, HSE06 leaves a force of 1.8 eV/Å, net of any in the perfect cell, on an atom, so that state might gain up to some tenths of an eV by relaxing.", "In r²SCAN another spin lay about as low at a charge of +3. The hybrid wasn't run with that spin, so such a charge may be more stable than it seems here."]}, "run_times": {"this_property": ["Our DFT code, r²SCAN single point (10 atoms, 4×4×4 k-mesh): 7 s on 4 vCPUs (AMD EPYC).", "Our DFT code, HSE06 single point (10 atoms, 4×4×4 k-mesh): 28 s on 16 vCPUs (AMD EPYC).", "Our DFT code, r²SCAN single point with band energies (10 atoms, 5×5×5 k-mesh, bands at 4 k-points): 13 s on 4 vCPUs (AMD EPYC).", "Our DFT code, r²SCAN DFPT Γ-point phonons, permittivity and Born charges with their ground state (10 atoms, 4×4×4 k-mesh, further k-points of its own for the field's response): 39 s on 4 vCPUs (AMD EPYC).", "pydefect, finite-size charge corrections, 26 runs: 2 to 3 s each on 4 vCPUs (AMD EPYC), summing to 58 s.", "Its runs, timed or not, include those on the perfect crystal, and the semilocal search for the defect's structures."]}}